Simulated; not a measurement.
{"formula": "CsRbBr2", "space_group": "P4/mmm", "property": "electric field gradients and quadrupole couplings", "method": {"name": "r²SCAN+rVV10", "program": "dft", "known_error": "In our tests on 74 crystals, 83 quadrupole couplings of various elements lay typically 10% from the measured ones, and within 25% four times in five, though small ones can be far off."}, "notes": ["The gradients are for atoms at rest. Vzz is the tensor's principal value of largest size. A coupling is the size of eQVzz/h, for the isotope's tabulated quadrupole moment Q (Stone, IAEA, INDC(NDS)-0833, 2021). A site's number counts its element's sites in the structure's order.", "The remaining notes are on the crystal's structure and ground state.", "The gap of a halide in r²SCAN+rVV10 is typically 25 to 35% too narrow, by our tests."], "caution": "The crystal's structure or ground state is in some doubt; see the notes after the results.", "structure": {"cell": {"a": 4.991, "c": 7.059}, "sites": [["Cs", "1a", 0, 0, 0], ["Rb", "1d", 0.5, 0.5, 0.5], ["Br", "1b", 0, 0, 0.5], ["Br", "1c", 0.5, 0.5, 0]], "relaxed_in": "r²SCAN+rVV10", "starting_structure": "a calculated one from the Open Quantum Materials Database"}, "values": {"sites": {"Cs": {"Vzz_1e21_V_per_m2": 0.0}, "Rb": {"Vzz_1e21_V_per_m2": 0.0}, "Br1": {"Vzz_1e21_V_per_m2": -3.24, "asymmetry": 0.0, "Vzz_axis": "along c (towards a neighbouring Cs)", "isotope": "79Br", "quadrupole_coupling_size_MHz": 24.2, "highest_NQR_line_MHz": 12.1}, "Br2": {"Vzz_1e21_V_per_m2": 3.26, "asymmetry": 0.0, "Vzz_axis": "along c (towards a neighbouring Rb)", "isotope": "79Br", "quadrupole_coupling_size_MHz": 24.3, "highest_NQR_line_MHz": 12.2}}}, "ground_state": {"method": "r²SCAN+rVV10", "program": "dft", "energy_above_hull_meV_per_atom": 36, "magnetic_order": "none"}, "notes_on_the_results": {"notes": ["By Löwdin's projections, Br1's p orbital along the axis of Vzz holds 1.85 electrons, and the two across it 1.90 each on average; Br2's p orbital along the axis of Vzz holds 1.88 electrons, and the two across it 1.83 each on average. These counts move charge from anions to cations, so they compare only between sites with like neighbours, and to about 0.03 electron. In our tests an imbalance of under 0.2 electron followed the gradient poorly.", "At Cs and Rb, Vzz is under 0.005 in size, and is counted as zero.", "The remaining notes are on the crystal's structure and ground state.", "Another structure of this formula, one from Alexandria in space group R-3m, lies 10 meV per atom below the crystal."]}, "run_times": {"this_property": ["r²SCAN+rVV10 single point with electric field gradients (4 atoms, 216 k-points): 11 s on 4 vCPUs (Intel Xeon).", "r²SCAN+rVV10 single point (4 atoms, 216 k-points): 12 s on 4 vCPUs (Intel Xeon).", "Together these used 92 vCPU-seconds."]}}